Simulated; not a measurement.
{"formula": "Mg8Cu2In", "space_group": "C2/m", "property": "optical response and colour of a metal", "method": {"name": "r²SCAN", "program": "dft", "known_error": "In our tests on 21 metals, its reflectance near 633 nm missed the measured one by 4 percentage points in the median, but by 19 to 28 in copper, TiN and AuAl₂, and in an earlier test by 38 in VN."}, "notes": ["The spectrum is that of independent particles, without local fields or spin–orbit coupling. The free electrons' damping isn't calculated, but taken as 0.1 eV. The transitions between bands are smeared by 0.1 eV, and their lifetimes, which would smooth peaks and dips, are left out.", "A reflectance is a flat surface's at normal incidence, and the colour is that of its mirror reflection in daylight. They and ε are means over polarisations. The film is free-standing and has that mean ε, and the sunlight is AM1.5G. The sphere is far smaller than the wavelength, and a value for a range is a mean over photon energy.", "The lowest plasmon is taken as the first energy at which ε₁ rises through zero with an ε₂ under 2, or under 5 if that zero is sharp. The strongest peak of energy loss can lie far higher. Over 8 eV ε₁ often grazes zero, so the plasmon can be many eV wide, and another zero could have counted. Its energy hasn't been tested against measurement."], "values": {"unscreened_plasma_energy_of_free_electrons_eV": 5.88, "least_unscreened_plasma_energy_over_polarisations_eV": 5.44, "polarisation_of_plasmon_and_onset": "in the direction in which the crystal conducts best", "lowest_plasmon_eV": 11.1, "interband_onset_eV": null, "reflectance_percent": {"450 nm": 83, "550 nm": 84, "633 nm": 84, "650 nm": 84}, "permittivity_at_633_nm": {"ε1": -27, "ε2": 15}, "interband_ε2": {"0.5 eV": 146, "0.75 eV": 89, "1 eV": 54, "1.25 eV": 41, "1.5 eV": 27, "2 eV": 14, "3 eV": 4.6, "5 eV": 1.3}, "plasmonic_quality_−ε1/ε2_at_633_nm": 1.8, "colour_CIELAB": {"L*": 93, "a*": 0, "b*": 0, "C*": 0}, "sunlight_absorbed_by_an_opaque_piece_percent": 16, "daylight_through_a_10_nm_film_percent": 23, "width_of_hyperbolic_range_eV": 0.0, "absorption_of_a_small_sphere_in_water_um2_per_um3": {"400 to 700 nm": 8.7, "700 to 1350 nm": 1.8}, "mean_interband_ε2_from_800_to_2500_nm": 65}, "structure": {"cell": {"a": 7.971, "b": 12.081, "c": 4.924, "beta": 105.62}, "sites": [["Mg", "4g", 0, 0.2481, 0], ["Mg", "4i", 0.3913, 0, 0.2018], ["Mg", "8j", 0.1976, 0.1296, 0.5838], ["Cu", "4h", 0, 0.3128, 0.5], ["In", "2a", 0, 0, 0]], "relaxed_in": "r²SCAN", "starting_structure": "a calculated one from the Alexandria database"}, "ground_state": {"method": "r²SCAN", "program": "dft", "energy_above_hull_meV_per_atom": 73, "magnetic_order": "none"}, "notes_on_the_results": {"notes": ["The free electrons' plasma energy is 5.88 eV (6.1 along b, 6.1 at 37° from a and 5.4 at 53° from c). The plasmon is given for light polarised in the direction in which the crystal conducts best. With the transitions between bands, the lowest plasmon lies at 11.10 eV, where that polarisation's ε₁ rises through zero and ε₂, with the free electrons' part, is 0.28.", "For light polarised in the direction in which the crystal conducts best, the ε₂ of the transitions between bands is already over 1 at 0.3 eV, the lowest energy that is looked at, so no onset is given. A clear window, in which it stays under 1 just above the plasmon, is looked for only where the plasmon lies under 5 eV.", "The absorption of a small sphere of it in water has no strong, clear peak between 0.5 and 5 eV, but rises to 316 μm² per μm³ by 5 eV. The sphere's plasmon needs ε₁ near −3.5 and a small ε₂."]}, "run_times": {"this_property": ["r²SCAN single point with independent-particle optics (11 atoms, 288 k-points, 135 bands, k·p interpolation between the k-points): 54 s on 16 vCPUs (AMD EPYC)."]}}